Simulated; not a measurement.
{"formula": "LaBiS", "space_group": "P4/nmm", "property": "Bader charges", "method": {"name": "r²SCAN+rVV10, with Bader's analysis of the density", "program": "our DFT code", "known_error": "In our tests on over 100 crystals, our DFT code's and VASP's mean charges of an element differed by 0.01 e in the median, and by about 0.3 e at most, in perchlorates, where our DFT code's match a calculation with all the electrons."}, "notes": ["A Bader charge is not an oxidation state: in a salt it's usually smaller, and in an alloy it also counts how the atoms share the space.", "Our own script averages the atoms' charges, and gives any maximum of the density on a bond between two like atoms of a non-metal or metalloid to those atoms.", "Electrons between the atoms, as in an electride, count as an atom's unless the density has a maximum there.", "The values leave out spin–orbit coupling."], "structure": {"origin_choice": 2, "cell": {"a": 4.28, "c": 9.083}, "sites": [["La", "2c", 0.25, 0.25, 0.3126], ["Bi", "2a", 0.75, 0.25, 0], ["S", "2c", 0.25, 0.25, 0.6286]], "relaxed_in": "r²SCAN+rVV10", "starting_structure": "a calculated one from the Alexandria database"}, "values": {"mean_charges_e": {"La": 1.78, "Bi": -0.44, "S": -1.34}, "mean_basin_volumes_Å3": {"La": 22.2, "Bi": 31.5, "S": 29.5}}, "ground_state": {"method": "r²SCAN+rVV10", "program": "our DFT code", "energy_above_hull_meV_per_atom": 0, "magnetic_order": "none"}, "notes_on_the_results": {"notes": ["The remaining notes are on the crystal's structure and ground state.", "Spin–orbit coupling takes the ground state's density of states at the Fermi level from 0.11 to 0.16 per eV per atom."]}, "run_times": {"this_property": ["Our DFT code, r²SCAN+rVV10 single point with Bader charges (6 atoms, 512 k-points): 17 s on 4 vCPUs (AMD EPYC)."]}}